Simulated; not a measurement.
{"formula": "Zr5GeSb3", "space_group": "P6_3/mcm", "property": "optical response and colour of a metal", "method": {"name": "r²SCAN", "program": "dft", "known_error": "In our tests on 21 metals, its reflectance near 633 nm missed the measured one by 4 percentage points in the median, but by 19 to 28 in copper, TiN and AuAl₂, and in an earlier test by 38 in VN."}, "notes": ["The spectrum is that of independent particles, without local fields or spin–orbit coupling. The free electrons' damping isn't calculated, but taken as 0.1 eV. The transitions between bands are smeared by 0.1 eV, and their lifetimes, which would smooth peaks and dips, are left out.", "A reflectance is a flat surface's at normal incidence, and the colour is that of its mirror reflection in daylight. They and ε are means over polarisations. The film is free-standing and has that mean ε, and the sunlight is AM1.5G. The sphere is far smaller than the wavelength, and a value for a range is a mean over photon energy.", "The lowest plasmon is taken as the first energy at which ε₁ rises through zero with an ε₂ under 2, or under 5 if that zero is sharp. The strongest peak of energy loss can lie far higher. Over 8 eV ε₁ often grazes zero, so the plasmon can be many eV wide, and another zero could have counted. Its energy hasn't been tested against measurement."], "values": {"unscreened_plasma_energy_of_free_electrons_eV": 2.76, "least_unscreened_plasma_energy_over_polarisations_eV": 2.47, "polarisation_of_plasmon_and_onset": "along c", "lowest_plasmon_eV": 17.64, "interband_onset_eV": null, "reflectance_percent": {"450 nm": 42, "550 nm": 48, "633 nm": 55, "650 nm": 55}, "permittivity_at_633_nm": {"ε1": -2.2, "ε2": 18}, "interband_ε2": {"0.5 eV": 59, "0.75 eV": 47, "1 eV": 40, "1.25 eV": 43, "1.5 eV": 32, "2 eV": 17, "3 eV": 14, "5 eV": 12}, "plasmonic_quality_−ε1/ε2_at_633_nm": 0.13, "colour_CIELAB": {"L*": 76, "a*": 3, "b*": 6, "C*": 7}, "sunlight_absorbed_by_an_opaque_piece_percent": 43, "daylight_through_a_10_nm_film_percent": 29, "width_of_hyperbolic_range_eV": 0.0, "absorption_of_a_small_sphere_in_water_um2_per_um3": {"400 to 700 nm": 16, "700 to 1350 nm": 4.3}, "mean_interband_ε2_from_800_to_2500_nm": 43}, "structure": {"cell": {"a": 8.666, "c": 5.867}, "sites": [["Zr", "4d", "1/3", "2/3", 0], ["Zr", "6g", 0.2643, 0, 0.25], ["Ge", "2b", 0, 0, 0], ["Sb", "6g", 0.6057, 0, 0.25]], "relaxed_in": "r²SCAN", "starting_structure": "a calculated one from the Materials Project"}, "ground_state": {"method": "r²SCAN", "program": "dft", "energy_above_hull_meV_per_atom": 0, "magnetic_order": "none"}, "notes_on_the_results": {"notes": ["The free electrons' plasma energy is 2.76 eV (2.5 across c and 3.3 along c). The plasmon is given for light polarised along c, where the crystal conducts best. That polarisation's ε₁ first rises through zero at 0.46 eV, but with an ε₂ of 76 that is too damped to count as a plasmon. The lowest zero that is sharp, or has little loss, is the plasmon at 17.64 eV.", "For light polarised along c, the ε₂ of the transitions between bands is already over 1 at 0.3 eV, the lowest energy that is looked at, so no onset is given. A clear window, in which it stays under 1 just above the plasmon, is looked for only where the plasmon lies under 5 eV.", "At 633 nm, by axis, ε is 0.57 + 17i across c and −7.9 + 19i along c. Depending on the polarisation, it reflects 51% across c and 62% along c, a contrast of 11 points.", "The absorption of a small sphere of it in water has no strong, clear peak between 0.5 and 5 eV, but rises to 39 μm² per μm³ by 5 eV. The sphere's plasmon needs ε₁ near −3.5 and a small ε₂.", "From 4.24 eV to 5.30 eV, ε₁ is negative for one polarisation and positive for another, and that is the widest of several such stretches. But to count as hyperbolic it has to be larger in size than ε₂ in both, and no such range is 0.05 eV wide. Within that stretch it comes nearest at 4.92 eV, where ε is 2.0 + 12i across c and −2.2 + 13i along c."]}, "run_times": {"this_property": ["r²SCAN single point with independent-particle optics (18 atoms, 200 k-points, 158 empty bands): 48 min on 4 vCPUs (AMD EPYC)."]}}